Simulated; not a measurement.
{"fragment": "F", "formula": "F", "covered_by": "F*, 4 in the cell, or 4.1 a nm²", "face": "CsCl-type RuSi(110)", "about": "Part of a network of reactions for the thermal atomic layer deposition of RuSi on itself. The slab was cut from the crystal at rev-vdW-DF2's lattice (a = 2.931 Å), and is 6.3 Å thick, with its lowest 50% of atoms held and Ru and Si outermost. In rev-vdW-DF2 it had the lowest surface energy of 8 endings of 5 low-index faces that aren't polar, each in its smallest cell, at chemical potentials midway between those of the film's equilibria with its two neighbouring solids. In rev-vdW-DF2's tests of this slab with Cl, CO and an adatom, a finer k-mesh than the energies' moved an energy of adsorption by up to 0.03 eV (1.5%), a wider cell (where the site was the same) by 0.02 eV (1.1%), and more held layers by 0.04 eV (2.2%), where the percentages are of those energies' mean size. The film is taken to be this form of the crystal, though it may grow in another, or be amorphous.", "method": "Plane-wave PAW DFT in our DFT code. rev-vdW-DF2 made the structures and vibrations, from starts that learned potentials proposed, and r²SCAN+rVV10, optB88-vdW and RPBE are single points on those structures. optB88-vdW is close kin to rev-vdW-DF2, so their agreement shows little. RPBE has no dispersion, so it binds large fragments too weakly, to the slab and to each other. A star marks what is adsorbed. Energies are electronic, with no zero-point energy unless they say so. PET-MAD ran with D3 dispersion. The slab is Ru32Si32, with its lowest 32 atoms held, in a cell of 0.97 nm² by 22.5 Å, with a dipole correction. Its k-mesh is 2×2 shifted for structures and 3×3 for energies, which are extrapolated from a Gaussian smearing of 0.2 eV. Each energy had a search for lower electronic states. rev-vdW-DF2's also tested for a magnet, and the other methods have spin only where it found one. In a bond or a structure the slab's atoms are marked (s) and the layer's (l), and z is from the slab's highest atom under the layer alone. Atoms count as bonded within 1.22 times the sum of their covalent radii plus 0.1 Å, and hollows of different stacking aren't told apart. Wavenumbers are with the slab held still, so by the reduced mass the stretch of a bond to one of its atoms is too low, by up to about half where that atom is much the lighter. The layer is held still too, so the stretch of a heavy atom's bond to one of its light atoms can be several times too low. The layer's copies are spectators, and whatever the equation names is added to them. Every structure has that same count, which stay whole on the slab but are arranged anew, and its energy is taken against the layer alone, as its own search arranged it, which needn't be the lowest way. What is added can squeeze the spectators into the rest of a small cell, which can cost more than on a wide face at this coverage. Only a metal atom that is added, bare or in a complex, may bond to spectators, and not if one of its ligands is their like. Any other bond to one counts as another species, and so as another step. Whether such a layer would form, or last at a process's temperature, isn't tested here.", "the_layer_alone_in_rev-vdW-DF2": {"copies_by_their_bonds": {"F to 1 Si": 4}}, "known_errors": ["Against 9 binding energies of H, O and small molecules on Ru, Rh and Ir, derived from measurements, the mean absolute error was 0.33 eV (29% of the mean size) in rev-vdW-DF2, 0.49 (43%) in r²SCAN+rVV10, 0.33 (29%) in optB88-vdW and 0.29 (25%) in RPBE. In rev-vdW-DF2, all of them were too strong. RPBE's error is mostly that of NH₃ and two alkanes, which it binds too weakly or not at all. In rev-vdW-DF2, 7 differences between them of over 0.2 eV (0.61 on average) were 25% off, and 100% had the right sign. So rev-vdW-DF2 missed our pass mark (0.2 eV and 25%, with differences under 50% off and 85% right in sign). Trends between faces are barely tested. No measured case had a halogen, a precursor or a large ligand, or was on Mo or a compound.", "That check is of clean faces. Among spectators only two values were checked, water's binding among O on Ru and CO's barrier to burning among O on Rh (with 0.44 of a layer, against the measured 0.5), and the mean absolute error was 0.18 eV (20% of the mean size) in rev-vdW-DF2, 0.33 (37%) in r²SCAN+rVV10, 0.18 (21%) in optB88-vdW and 0.27 (30%) in RPBE. These are too few for a pass.", "A lower arrangement may exist. A fragment that is no step's reactant has seldom had such a start.", "Of 161 random states and tops on covered faces, a search twice as long from another seed found one lower by over 0.1 eV for 29 (18%), by 1.12 eV at most, and only a higher one for 25. It found one for 1 of the 2 that had none.", "In 14 random cases with no spin in the narrower cells, VASP's r²SCAN+rVV10 gave the saddles' heights over their two ends within 0.008 eV of this program's on average (1.0% of their mean size), and 0.04 eV at worst."], "search": "The learned potential PET-MAD relaxed 120 starts, and then 64 changes to the lowest. Another learned potential relaxed the lowest again. DFT relaxed 4 of the proposed structures.", "reaction": "F(g) → F*", "its_energy_eV": {"covered": {"rev-vdW-DF2": -4.53, "r²SCAN+rVV10": -4.35, "optB88-vdW": -4.58, "RPBE": -4.08, "range": "0.50 eV, 11% of their mean size (0.23 eV without RPBE)", "signs": "agree"}, "clean": {"rev-vdW-DF2": -4.7, "r²SCAN+rVV10": -4.51, "optB88-vdW": -4.8, "RPBE": -4.31}}, "rise_from_the_clean_face_eV": {"rev-vdW-DF2": 0.18, "r²SCAN+rVV10": 0.16, "optB88-vdW": 0.22, "RPBE": 0.22, "range": "0.06 eV, 31% of their mean size (0.06 eV without RPBE)", "signs": "agree"}, "in_rev-vdW-DF2": {"bonded": "F to 1 Si", "bonded_on_the_clean_face": "F to 1 Si", "bonds_to_the_slab_Å": {"F1–Si(s)": [1.63]}, "bader_charge_e": -0.84, "work_function_eV": {"the_layer_alone": 6.26, "with_it": 6.47}, "to_the_nearest_spectators_Å": ["F1–F(l) 3.09", "F1–F(l) 3.09", "F1–F(l) 4.08"], "structure_Å": "F1 0.00 0.00 1.65; Si(s) 0.00 0.00 0.02; F(l) 1.78 2.52 1.60; F(l) -1.78 -2.52 1.60; F(l) 3.33 -2.36 1.55"}, "run_times": ["a search for a fragment's layers with the learned potential PET-MAD (84 atoms): 1,757 s on 16 vCPUs (AMD EPYC).", "anneals by molecular dynamics, and relaxations with a learned potential, and not DFT (68 atoms): 99 s on one shared H100.", "relaxations with a learned potential, and not DFT, 2 runs (68 to 69 atoms): 1 s each on one shared H100.", "rev-vdW-DF2 relaxation of a slab in our DFT code, 9 runs (68 to 69 atoms): 38 to 80 s each on 16 vCPUs (AMD EPYC).", "rev-vdW-DF2 single point on a slab in our DFT code, with a search for lower electronic states, 3 runs (68 to 69 atoms): 14 to 380 s each on 16 vCPUs (AMD EPYC, Intel Xeon).", "a search for a fragment's poses with the learned potential PET-MAD (65 atoms): 47 s on 16 vCPUs (AMD EPYC).", "a search for a fragment's poses among spectators with the learned potential PET-MAD (69 atoms): 333 s on 16 vCPUs (Intel Xeon).", "r²SCAN+rVV10 single point on a slab in our DFT code, with a search for lower electronic states, 2 runs (68 to 69 atoms): 140 to 212 s each on 16 vCPUs (AMD EPYC, Intel Xeon).", "optB88-vdW single point on a slab in our DFT code, with a search for lower electronic states, 2 runs (68 to 69 atoms): 41 to 44 s each on 16 vCPUs (AMD EPYC, Intel Xeon).", "RPBE single point on a slab in our DFT code, with a search for lower electronic states, 2 runs (68 to 69 atoms): 16 to 38 s each on 16 vCPUs (AMD EPYC).", "rev-vdW-DF2 force constants of an adsorbate by finite differences in our DFT code (69 atoms): 62 s on 16 vCPUs (AMD EPYC)."]}